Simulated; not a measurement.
{"title": "On amorphous GaF₃, one Ga atom takes 2 acac in exchange for the surface's halide", "sort": "ligand exchange", "process": "A model of a step in thermal atomic layer etching. Materials and reagents are varied systematically, so this pair needn't be a known or workable etch.", "surface": "amorphous GaF₃. The reacting atom is one of the top Ga atoms, chosen for its low coordination. It starts with 5 F as neighbours, of which 1 F is terminal.", "notation": "Each energy is that of its equation's right side less the left, so it's negative where energy is released. What isn't in square brackets is a gas. acac is acetylacetonate.", "series": [{"series": "On fluorides and fluorinated surfaces, a metal atom takes 2 acac in exchange for the surface's halide", "what_changes": "the surface", "here": "amorphous GaF₃"}, {"series": "On surfaces of GaF₃, a metal atom takes 2 acac in exchange for the surface's halide", "what_changes": "the face or the site", "here": "amorphous GaF₃"}, {"series": "On amorphous GaF₃, one Ga atom takes 2 of an anionic ligand in exchange for the surface's halide", "what_changes": "the ligand", "here": "acac"}, {"series": "On amorphous GaF₃, one Ga atom takes one acac after another", "what_changes": "their number", "here": 2}], "method": {"slab": "The slab is the lowest of 16 melts that were quenched within about 25 ps by the learned potential PET-MAD with D3(BJ). Both its sides were relaxed in r²SCAN+rVV10 before its lowest atoms were held. For this record DFT relaxed all but the 37 held atoms of the slab's 96 (Ga₂₄F₇₂), in a periodic cell of 11.80 by 11.80 Å at 90° (1.39 nm²) that is 30 Å high.", "dft": "Plane-wave PAW DFT in our DFT code, with a cutoff of 570 eV (around which the plane waves fade out), the Γ point alone, Gaussian smearing of 0.02 eV and a dipole correction. Each gas is one molecule in a box, at the same cutoff. Structures were converged on r²SCAN+rVV10's own forces, to 0.03 eV/Å unless a doubt says otherwise, by our optimiser, in which a learned potential only chooses the next point. Each energy is then a single point with a search for lower electronic states, magnetic ones included. The values in HSE06-D3(BJ), rev-vdW-DF2, RPBE and ωB97M-V are such single points on r²SCAN+rVV10's structures, and not those methods' own minima or saddles. RPBE has no dispersion term, so can put a state that dispersion binds, as it does a large adsorbed molecule, far too high.", "search": "Each changed surface was searched with the potential PET-MAD-S 1.6, learned from r²SCAN without spin, with D3(BJ) added, in 144 to 672 relaxations from random starts, short hot dynamics, ligands placed anew and hops of anions. Only forms in which every ligand is whole and bonded to the reacting atom, and no other metal atom has moved by over 1.6 Å, were counted. Those counts include a deeper search, from new starts and with more moves of anions, for the surface with 2 acac on its Ga atom and 2 F fewer and the surface without its Ga atom and 3 F. The vacancy was also searched without the limit on moves. Molecules' shapes and spins were searched with the learned potential OrbMol-v2. DFT relaxed the lowest one or few of each, and its own lowest is given. A lower form may exist."}, "known_errors": ["This sort missed our check against the temperatures at which chlorosilanes and TiCl₄ begin to etch fluoride powders, which tests only an order. Over 17 cases, the energy of an atom's whole removal from one flat face in r²SCAN+rVV10 put 28 of 38 like pairs (74%) in the measured order, where the mark was 75% and chance gives 50%. Those cases rest on seven slabs, and no other ligand or sort of surface was tested.", "A search with twice the effort and another seed led DFT to a form of one of the changed surfaces over 0.1 eV lower in 11 of 46 repeated cases (by up to 1.33 eV). Those repeats were made without any deeper search. On halides, slabs with 1.5 to 2.1 times the atoms changed 12 cases' energies by 0.076 eV on average (2.1% of their mean size), and by at most 0.22. VASP, on the same structures and where it found the same total moments, changed 26 cases' energies by 0.035 eV on average (1.3% of their mean size), and by at most 0.18. A finer k-mesh changed 24 cases' energies by 0.007 eV on average (0.2% of their mean size), and by at most 0.08.", "With two or more ligands on the atom, one search alone can miss a far lower form. ", "Molecules and crystals passed our check of the changes between like cases, against measured or tabulated enthalpies, which include the vibrations that these energies lack. r²SCAN+rVV10's mean errors, with their shares of the enthalpies' mean size, were 0.17 eV (5%) for 19 sublimations of halides, 0.10 eV (9%) for 13 gaseous dimers and adducts, 0.31 eV (33%) for 9 gas reactions that each exchange two to four F for Cl (half of it from InF₃ alone) and 0.33 eV (35%) for 4 reactions that form gaseous acetylacetonates. In the first two groups its values mostly lie above the enthalpies. On r²SCAN+rVV10's structures the four shares were 4, 8, 50 and 52% in HSE06-D3(BJ); 11, 10, 39 and 46% in rev-vdW-DF2; 43, 42, 41 and 53% in RPBE; 4, 5, 35 and 24% in ωB97M-V.", "Energies are electronic ones, extrapolated to no smearing, with no zero-point, thermal or entropy terms and no spin–orbit coupling. They hold for this slab and coverage, and the slab's size wasn't varied for this case.", "These are differences between minima. No barrier was calculated, nor any decomposition of the ligands, and each gas is the one written molecule, though some would condense or form larger ones."], "doubts": ["An amorphous surface has many unlike sites, and this is one site of one small model."], "values": [{"quantity": "energy to take up the last ligand from its acid", "definition": "[the surface with 1 acac on its Ga atom and 1 F fewer] + Hacac → [the surface with 2 acac on its Ga atom and 2 F fewer] + HF", "eV": {"r²SCAN+rVV10": -0.31, "HSE06-D3(BJ)": -0.16, "rev-vdW-DF2": -0.09, "RPBE": 1.16, "ωB97M-V": -0.38}, "agreement": "The 4 methods with dispersion agree on the sign, and span 0.29 eV, or 94% of r²SCAN+rVV10's value. RPBE, without dispersion, has the opposite sign to r²SCAN+rVV10."}, {"quantity": "energy for the atom to leave with its ligands", "definition": "[the surface with 2 acac on its Ga atom and 2 F fewer] → [the surface without its Ga atom and 3 F] + GaF(acac)₂", "eV": {"r²SCAN+rVV10": 3.26, "HSE06-D3(BJ)": 2.83, "rev-vdW-DF2": 2.55, "RPBE": 0.38, "ωB97M-V": 3.22}, "agreement": "The 4 methods with dispersion agree on the sign, and span 0.71 eV, or 22% of r²SCAN+rVV10's value. RPBE, without dispersion, has the same sign as r²SCAN+rVV10."}, {"quantity": "energy for the atom to leave as its plain halide", "definition": "[the starting surface] → [the surface without its Ga atom and 3 F] + GaF₃", "eV": {"r²SCAN+rVV10": 3.1, "HSE06-D3(BJ)": 2.78, "rev-vdW-DF2": 2.46, "RPBE": 1.69, "ωB97M-V": 2.98}, "agreement": "The 4 methods with dispersion agree on the sign, and span 0.64 eV, or 21% of r²SCAN+rVV10's value. RPBE, without dispersion, has the same sign as r²SCAN+rVV10."}, {"quantity": "energy of the whole removal from this site", "definition": "[the starting surface] + 2 Hacac → [the surface without its Ga atom and 3 F] + GaF(acac)₂ + 2 HF", "eV": {"r²SCAN+rVV10": 1.97, "HSE06-D3(BJ)": 1.72, "rev-vdW-DF2": 1.62, "RPBE": 1.24, "ωB97M-V": 1.8}, "agreement": "The 4 methods with dispersion agree on the sign, and span 0.35 eV, or 18% of r²SCAN+rVV10's value. RPBE, without dispersion, has the same sign as r²SCAN+rVV10."}, {"quantity": "energy of the vacancy's healing", "definition": "[the surface without its Ga atom and 3 F] → [the surface without its Ga atom and 3 F, with its other metal atoms free to change sites]", "eV": {"HSE06-D3(BJ)": 0.04, "rev-vdW-DF2": -0.03, "RPBE": 0.35}}, {"quantity": "energy to take up the last ligand from another reagent", "definition": "[the surface with 1 acac on its Ga atom and 1 F fewer] + Sn(acac)₂ → [the surface with 2 acac on its Ga atom and 2 F fewer] + SnF(acac)", "eV": {"r²SCAN+rVV10": -0.54, "HSE06-D3(BJ)": -0.39, "rev-vdW-DF2": -0.35, "RPBE": 0.59, "ωB97M-V": -0.52}, "agreement": "The 4 methods with dispersion agree on the sign, and span 0.19 eV, or 35% of r²SCAN+rVV10's value. RPBE, without dispersion, has the opposite sign to r²SCAN+rVV10."}, {"quantity": "energy of the whole removal from this site by that reagent", "definition": "[the starting surface] + 2 Sn(acac)₂ → [the surface without its Ga atom and 3 F] + GaF(acac)₂ + 2 SnF(acac)", "eV": {"r²SCAN+rVV10": 1.52, "HSE06-D3(BJ)": 1.26, "rev-vdW-DF2": 1.09, "RPBE": 0.11, "ωB97M-V": 1.51}, "agreement": "The 4 methods with dispersion agree on the sign, and span 0.43 eV, or 28% of r²SCAN+rVV10's value. RPBE, without dispersion, has the same sign as r²SCAN+rVV10."}], "notes": ["In the search for the surface with 2 acac on its Ga atom and 2 F fewer, the learned potential met a form 0.26 eV below its own lowest, in which a ligand was no longer bonded to the reacting atom, and which DFT didn't calculate. That form was passed over, so the state may be metastable.", "The energies of leaving and removal are to the vacancy at the atom's own site. Adding the energy of healing gives them once its neighbours have moved."], "states": {"about": "All of these are r²SCAN+rVV10's, unless a key names another method. An atom's number is its place in the cell, and a bonded neighbour is any atom within about 1.3 times the sum of the covalent radii. A slab's gap and edges are those of the whole thin slab at its k-points, surface states and underside included, so they aren't the material's own. Where a molecule has no bound empty level, its LUMO is a state of its box. The dipole is the whole cell's, and is positive where its positive end is on top. Numbers differ from state to state. Positions are those of the reacting atom, its ligands and their bonded neighbours, or of the atoms around a vacancy, with the vacuum along +z.", "each": [{"state": "the starting surface", "formula": "Ga₂₄F₇₂", "bonded_neighbours_Å": {"Ga78": "F61 1.71, F7 1.83, F3 1.85, F26 1.97, F21 2.09"}, "bonds_that_tie_it_to_the_surface_Å": {"Ga78": [1.83, 1.85, 1.97, 2.09]}, "bader_charges_e": {"Ga78": 2.18}, "gap_eV": {"r²SCAN+rVV10": 4.3, "HSE06-D3(BJ)": 5.83}, "band_edges_from_the_vacuum_eV": {"r²SCAN+rVV10": {"highest_filled": -9.67, "lowest_empty": -5.37}, "HSE06-D3(BJ)": {"highest_filled": -10.86, "lowest_empty": -5.03}}, "dipole_e_Å": -0.21, "positions_Å": "F3 10.85 13.20 14.42; F7 8.50 12.63 12.60; F21 9.53 10.95 14.22; F26 8.63 14.87 13.99; F61 8.07 12.76 15.72; Ga78 9.02 12.97 14.32"}, {"state": "the surface with 1 acac on its Ga atom and 1 F fewer", "formula": "Ga₂₄C₅H₇O₂F₇₁", "other_starts_relaxed_by_dft_lie_higher_by_eV": [0.0, 0.01, 0.22], "bonded_neighbours_Å": {"Ga77": "O96 1.87, O102 1.88, F60 1.89, F3 1.92, F25 2.06, F20 2.11"}, "bonds_that_tie_it_to_the_surface_Å": {"Ga77": [1.89, 1.92, 2.06, 2.11]}, "ligands'_bonds_to_metal_atoms_Å": ["acac: O96–Ga77 1.87, O102–Ga77 1.88"], "rise_from_its_starting_place_Å": 0.18, "bader_charges_e": {"Ga77": 2.16, "O96": -1.21, "O102": -1.22, "sum over the ligands": -0.55}, "gap_eV": {"r²SCAN+rVV10": 2.87, "HSE06-D3(BJ)": 3.74}, "dipole_e_Å": 0.92}, {"state": "the surface with 2 acac on its Ga atom and 2 F fewer", "formula": "Ga₂₄C₁₀H₁₄O₄F₇₀", "other_starts_relaxed_by_dft_lie_higher_by_eV": [0.1, 0.16, 0.38, 0.45], "bonded_neighbours_Å": {"Ga76": "O109 1.90, O115 1.92, O101 1.96, O95 2.09, F59 1.93, F19 1.94"}, "bonds_that_tie_it_to_the_surface_Å": {"Ga76": [1.93, 1.94]}, "ligands'_bonds_to_metal_atoms_Å": ["acac: O95–Ga76 2.09, O95–Ga87 1.97, O101–Ga76 1.96", "acac: O109–Ga76 1.90, O115–Ga76 1.92"], "rise_from_its_starting_place_Å": 0.31, "bader_charges_e": {"Ga76": 2.12, "O95": -1.25, "O101": -1.24, "O109": -1.22, "O115": -1.24, "sum over the ligands": -1.18}, "gap_eV": {"r²SCAN+rVV10": 3.08, "HSE06-D3(BJ)": 3.95}, "band_edges_from_the_vacuum_eV": {"r²SCAN+rVV10": {"highest_filled": -6.23, "lowest_empty": -3.15}, "HSE06-D3(BJ)": {"highest_filled": -6.71, "lowest_empty": -2.77}}, "dipole_e_Å": 1.45, "positions_Å": "F19 9.32 10.70 14.24; F59 8.53 12.72 12.74; Ga76 8.87 12.54 14.63; Ga87 12.08 12.75 12.98; O95 10.91 12.97 14.54; C96 11.33 13.71 15.58; C97 12.60 13.29 16.25; C98 10.61 14.76 16.07; C99 9.31 15.13 15.66; C100 8.60 16.24 16.35; O101 8.64 14.48 14.79; H102 12.33 12.89 17.23; H103 13.25 14.15 16.40; H104 13.13 12.51 15.71; H105 11.05 15.33 16.87; H106 9.29 16.96 16.78; H107 8.00 15.79 17.15; H108 7.92 16.74 15.66; O109 7.00 12.26 14.85; C110 6.37 12.37 15.96; C111 4.89 12.46 15.84; C112 6.99 12.38 17.21; C113 8.36 12.22 17.41; C114 8.92 12.10 18.79; O115 9.23 12.15 16.47; H116 4.49 11.53 15.43; H117 4.64 13.25 15.12; H118 4.40 12.66 16.79; H119 6.36 12.45 18.09; H120 8.15 12.12 19.56; H121 9.62 12.93 18.96; H122 9.49 11.18 18.86"}, {"state": "Hacac", "formula": "C₅H₈O₂", "bonded_neighbours_Å": {"H1": "O8 1.03"}, "bader_charges_e": {"H1": 0.65, "O8": -1.2}}, {"state": "HF", "formula": "HF", "bonded_neighbours_Å": {"H1": "F2 0.92"}, "bader_charges_e": {"H1": 0.72, "F2": -0.72}}, {"state": "the surface without its Ga atom and 3 F", "formula": "Ga₂₃F₆₉", "other_starts_relaxed_by_dft_lie_higher_by_eV": [0.23, 0.3, 0.41, 0.44], "bonded_neighbours_Å": {"F7": "Ga89 1.86, Ga78 1.90", "Ga89": "F20 1.72, F7 1.86, F27 1.88, F69 1.89, F19 1.99", "F20": "Ga89 1.72", "Ga85": "F19 1.84, F14 1.89, F2 1.89, F27 1.91, F42 1.91, F36 1.92", "F58": "Ga88 1.86, Ga91 2.01", "Ga88": "F58 1.86, F56 1.89, F51 1.90, F52 1.90, F45 1.91, F43 1.96", "Ga92": "F10 1.86, F34 1.87, F14 1.88, F21 1.88, F68 1.89, F35 1.91", "Ga91": "F3 1.72, F35 1.82, F56 1.90, F9 1.92, F58 2.01"}, "gap_eV": {"r²SCAN+rVV10": 4.92, "HSE06-D3(BJ)": 6.46}, "dipole_e_Å": 0.08, "positions_Å": "F7 -3.28 12.75 12.70; F20 -2.81 10.22 14.37; F58 -3.28 16.38 13.69; Ga85 0.28 12.53 12.82; Ga88 -4.76 16.15 12.58; Ga89 -2.33 11.18 13.03; Ga91 -2.24 17.69 12.59; Ga92 -0.26 15.35 10.89"}, {"state": "GaF(acac)₂", "formula": "GaC₁₀H₁₄O₄F", "bonded_neighbours_Å": {"Ga1": "F2 1.76, O17 1.90, O3 1.90, O9 1.96, O23 1.96"}, "bader_charges_e": {"Ga1": 2.07, "F2": -0.76, "O3": -1.24, "O9": -1.23, "O17": -1.24, "O23": -1.23}, "homo_lumo_gap_eV": {"r²SCAN+rVV10": 3.82, "HSE06-D3(BJ)": 4.66}, "positions_Å": "Ga1 10.87 10.26 9.86; F2 11.36 9.17 8.55; O3 12.23 11.19 10.81; C4 12.86 12.24 10.42; C5 14.02 12.62 11.29; C6 12.53 13.01 9.31; C7 11.41 12.76 8.50; C8 11.10 13.67 7.35; O9 10.61 11.79 8.66; H10 14.72 11.78 11.32; H11 13.66 12.77 12.31; H12 14.52 13.51 10.94; H13 13.14 13.87 9.09; H14 11.80 14.50 7.27; H15 10.08 14.05 7.47; H16 11.11 13.09 6.43; O17 9.02 10.43 10.23; C18 8.28 9.61 10.89; C19 6.82 9.91 10.83; C20 8.75 8.52 11.62; C21 10.11 8.23 11.78; C22 10.54 7.07 12.63; O23 11.06 8.89 11.25; H24 6.64 10.92 11.20; H25 6.22 9.20 11.40; H26 6.49 9.89 9.78; H27 8.03 7.90 12.12; H28 11.22 7.43 13.40; H29 11.09 6.37 12.01; H30 9.69 6.56 13.09"}, {"state": "GaF₃", "formula": "GaF₃", "bonded_neighbours_Å": {"Ga1": "F4 1.72, F2 1.72, F3 1.72"}, "bader_charges_e": {"Ga1": 2.07, "F4": -0.69}}, {"state": "the surface without its Ga atom and 3 F, with its other metal atoms free to change sites", "formula": "Ga₂₃F₆₉", "other_starts_relaxed_by_dft_lie_higher_by_eV": [0.0, 0.36, 0.37, 0.51], "bonded_neighbours_Å": {"F3": "Ga85 1.89, Ga89 1.92", "F7": "Ga89 1.87, Ga78 1.89", "Ga89": "F20 1.72, F7 1.87, F36 1.90, F3 1.92, F69 1.92", "F20": "Ga89 1.72", "F58": "Ga88 1.88, Ga91 1.97", "Ga88": "F58 1.88, F51 1.88, F56 1.90, F45 1.91, F52 1.92, F43 1.93", "Ga79": "F36 1.85, F32 1.90, F48 1.90, F33 1.91, F19 1.94, F27 2.00", "Ga92": "F34 1.86, F10 1.87, F21 1.87, F14 1.88, F68 1.88, F35 1.92"}, "gap_eV": {"r²SCAN+rVV10": 4.79, "HSE06-D3(BJ)": 6.33}, "dipole_e_Å": 0.28}, {"state": "Sn(acac)₂", "formula": "SnC₁₀H₁₄O₄", "bonded_neighbours_Å": {"Sn1": "O8 2.15, O22 2.15, O2 2.26, O16 2.26"}, "bader_charges_e": {"Sn1": 1.45, "O22": -1.25}}, {"state": "SnF(acac)", "formula": "SnC₅H₇O₂F", "bonded_neighbours_Å": {"Sn1": "F2 1.96, O9 2.13, O3 2.13"}, "bader_charges_e": {"Sn1": 1.44, "F2": -0.76, "O9": -1.25}}]}, "run_times": ["r²SCAN+rVV10 relaxation in our DFT code, with the learned potential PET-MAD choosing the steps, 20 runs (92 to 122 atoms): 38 to 853 s each on 16 vCPUs (AMD EPYC, Intel Xeon).", "r²SCAN+rVV10 single point in our DFT code, with a search for lower electronic states, 20 runs (92 to 122 atoms): 47 to 226 s each on 16 vCPUs (AMD EPYC, Intel Xeon).", "search for low forms with the learned potential PET-MAD and D3(BJ), 8 runs (92 to 122 atoms): 1,612 to 5,409 s each on 16 vCPUs (AMD EPYC, Intel Xeon).", "rev-vdW-DF2 single point in our DFT code, with a search for lower electronic states, 5 runs (92 to 122 atoms): 33 to 86 s each on 16 vCPUs (AMD EPYC, Intel Xeon).", "RPBE single point in our DFT code, with a search for lower electronic states, 5 runs (92 to 122 atoms): 41 to 87 s each on 16 vCPUs (Intel Xeon).", "HSE06-D3(BJ) single point in our DFT code, with a search for lower electronic states, 5 runs (92 to 122 atoms): 14 to 22 s each on one H100.", "ωB97M-V single point in our DFT code, with a search for lower electronic states, 5 runs (92 to 122 atoms): 26 to 40 s each on one H100.", "search for a molecule's low forms with the learned potential OrbMol-v2, 6 runs (2 to 30 atoms): 16 to 932 s each on 8 vCPUs (AMD EPYC).", "r²SCAN+rVV10 relaxation of a molecule in our DFT code, with the learned potential OrbMol-v2 choosing the steps, 6 runs (2 to 30 atoms): 12 to 823 s each on 16 vCPUs (AMD EPYC).", "r²SCAN+rVV10 single point of a molecule in our DFT code, with a search for lower electronic states, 4 runs (2 to 16 atoms): 29 to 53 s each on 8 vCPUs (AMD EPYC).", "rev-vdW-DF2 single point of a molecule in our DFT code, with a search for lower electronic states, 4 runs (2 to 16 atoms): 18 to 34 s each on 8 vCPUs (AMD EPYC).", "RPBE single point of a molecule in our DFT code, with a search for lower electronic states, 4 runs (2 to 16 atoms): 9 to 20 s each on 8 vCPUs (AMD EPYC).", "HSE06-D3(BJ) single point of a molecule in our DFT code, with a search for lower electronic states, 3 runs (15 to 29 atoms): 13 to 19 s each on one H200.", "ωB97M-V single point of a molecule in our DFT code, with a search for lower electronic states, 4 runs (15 to 30 atoms): 21 to 30 s each on one H200.", "HSE06-D3(BJ) single point of a molecule in our DFT code, with a search for lower electronic states, 2 runs (2 to 4 atoms): 19 to 23 s each on 8 vCPUs (AMD EPYC).", "ωB97M-V single point of a molecule in our DFT code, with a search for lower electronic states, 2 runs (2 to 4 atoms): 61 to 66 s each on 8 vCPUs (AMD EPYC).", "r²SCAN+rVV10 single point of a molecule in our DFT code, with a search for lower electronic states, 2 runs (29 to 30 atoms): 47 to 94 s each on 16 vCPUs (AMD EPYC).", "rev-vdW-DF2 single point of a molecule in our DFT code, with a search for lower electronic states, 2 runs (29 to 30 atoms): 32 to 40 s each on 16 vCPUs (AMD EPYC).", "RPBE single point of a molecule in our DFT code, with a search for lower electronic states, 2 runs (29 to 30 atoms): 17 to 24 s each on 16 vCPUs (AMD EPYC).", "HSE06-D3(BJ) single point of a molecule in our DFT code, with a search for lower electronic states (30 atoms): 14 s on one H100."]}